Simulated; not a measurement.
{"subject": "Diffusion of one Ru adatom on W(100)", "series": ["Adatoms on W(100), in which the adatom changes", "Ru adatoms on metals' bcc (100) faces, in which the substrate's metal changes"], "substrate": "The cell has W₉₆ and one adatom, in 12.65 × 12.65 Å at 90°, and is 23.4 Å high. It was cut from the bcc crystal (a = 3.162 Å in r²SCAN+rVV10), and its lowest 32 atoms are held. The clean slab was relaxed in each semilocal method, also from one random shake, after which it distorted by up to 0.27 Å in r²SCAN+rVV10 (which lowers the cell by 1.60 eV). Each method keeps its own lowest structure, and the others' began from r²SCAN+rVV10's. No other reconstruction was tried, whatever the real face does.", "method": {"r²SCAN+rVV10": "Plane-wave PAW in the DFT code, with a cutoff of 450 eV (the middle of a smooth one), 3 × 3 k-points centred on Γ, Gaussian smearing of 0.15 eV extrapolated to zero, and a dipole correction. Spin is collinear, with a free moment. Each site and saddle is converged to 0.03 eV/Å on DFT's own forces, and each saddle's DFT curvature along its path is negative or nearly zero, unless a doubt says otherwise. Forces had an SCF tolerance of 1e-6 eV an atom, which is looser than the default. Each energy had the default, and the program's search for lower electronic states. In a magnetic slab that search keeps the order of the slab's moments.", "PBEsol": "Converged in the same way at its own lattice constant (-0.2%), with a cutoff of 420 eV. Its points began at r²SCAN+rVV10's, and it had no search of its own for other sites or paths.", "RPBE": "Converged in the same way at its own lattice constant (+1.1%), with a cutoff of 420 eV. Its points began at r²SCAN+rVV10's, and it had no search of its own for other sites or paths.", "search": "The learned potential PET-MAD-S v1.6.0, corrected to this case's 34 r²SCAN+rVV10 points, proposed the structures. From 9 unlike places it found 1 site and traced 2 paths between sites, and 5 exchanges with one surface atom, of which DFT followed the lowest if it came within about 0.6 eV of the hops. Every energy here is DFT's, but which sites a saddle joins, and the stability of each point in other directions, rest on that corrected potential.", "left_out": "The energies have no zero-point or thermal part, and no spin–orbit coupling. The cell is neutral, and the surface has no defects but those named."}, "known_errors": ["Against 87 measured barriers on flat faces, mostly of metals, r²SCAN+rVV10's median error is 26% (0.08 eV), more often too high than too low, which misses our mark of 20%. Between cases that share an adatom or a substrate and differ by over 0.1 eV, it has the right order in 169 of 186 pairs, with a mean error of 47% of the mean difference. The measurements have errors too, and those of different laboratories sometimes differ severalfold. On the 67 that all three have, the median errors are 25% in r²SCAN+rVV10, 26% in PBEsol and 19% in RPBE.", "Against 26 measured adsorption energies of metal atoms, nearly all on metals, r²SCAN+rVV10's median error is 26% (0.53 eV; always guessing the measured median gives 15%), and it binds too strongly in 21. That misses our mark of 10%.", "A harder search from other starts, begun on another potential, was made for 24 random cases of this sort. It changed none of 31 barriers by over 0.03 eV, and 2 more had a value in only one of the searches. Rearranged structures are only met by chance, and it met one over 0.1 eV below the usual search's lowest in 1 of those cases. In one its lowest site was 1.6 eV (20%) higher.", "In 15 random cases on flat metals, two more layers with a finer k-mesh and more vacuum changed barriers by a mean of 0.01 eV (2% of their mean size) and at most 0.03 eV, and adsorption energies by a mean of 0.04 eV (1% or less of their mean size) and at most 0.14 eV. In 1 case the larger cell gave no barrier. In one more the two cells' lowest sites were unlike structures, 2.8 eV apart.", "In 11 random cases on flat metals, a wider cell changed barriers by a mean of 0.01 eV (3% of their mean size) and at most 0.07 eV, and adsorption energies by a mean of 0.04 eV (1% of their mean size) and at most 0.11 eV. In one more the two cells' lowest sites were unlike structures, 1.1 eV apart."], "meanings": "An adsorption energy is from the clean slab and the free atom, and is negative where the atom binds. A barrier for hopping is the highest saddle on the lowest route that was found from the adatom's lowest site to a copy of it, less that site's energy. A structure counts as rearranged, and not as a site, if an atom of the slab has left its place, or if the adatom lies over 2 Å below where it would touch the slab from above (by covalent radii). In an exchange the adatom takes a surface atom's place, and that atom becomes the adatom. Its barrier also counts from the lowest site.", "doubts": ["Some of these results are doubtful; see the notes after them."], "energies_eV": {"barrier for hopping, in the easiest direction": {"r²SCAN+rVV10": 1.472, "PBEsol": 1.578, "RPBE": 1.291}, "barrier for hopping, in any other direction": {"r²SCAN+rVV10": 1.643, "PBEsol": 1.718, "RPBE": 1.411}, "barrier for exchange with a surface atom": {"r²SCAN+rVV10": 1.82, "PBEsol": 1.668, "RPBE": 1.726}, "adsorption energy": {"r²SCAN+rVV10": -6.965, "PBEsol": -8.018, "RPBE": -6.404}}, "agreement_between_methods": ["The barrier for hopping spans 0.287 eV among these 3 methods, or 20% of their mean size.", "The adsorption energy spans 1.614 eV among these 3 methods, or 23% of their mean size.", "Of the easiest hop and exchange, the easiest hop is lower in r²SCAN+rVV10, PBEsol and RPBE.", "They agree on the sign of each energy that more than one of them gives."], "rates_per_second": {"about": "At 25, 100, 250 and 400 °C, for crossing one copy of that saddle from the site that its barrier counts from, by transition-state theory with no tunnelling or recrossing. Every method takes r²SCAN+rVV10's prefactors, which treat the adatom alone, on a held slab, as a quantum harmonic oscillator. The prefactors haven't been checked against measurements, and an error of 0.1 eV in a barrier changes a rate 49-fold at 25 °C and 5.6-fold at 400 °C.", "hopping, in the easiest direction": {"prefactor": "2.4e12, 2.4e12, 2.4e12, 2.4e12 (from vibrations of 3.2, 3.4 and 5.5 THz at the site, and 3.8 and 6.5 THz across the saddle)", "r²SCAN+rVV10": "3.2e-13, 3.2e-8, 1.6e-2, 2.3e1", "PBEsol": "5.1e-15, 1.2e-9, 1.5e-3, 3.7e0", "RPBE": "3.6e-10, 8.9e-6, 8.9e-1, 5.3e2", "fastest_over_slowest": "7.1e4, 7.5e3, 5.8e2, 1.4e2"}, "hopping, in any other direction": {"prefactor": "2.4e12, 2.4e12, 2.4e12, 2.4e12 (from vibrations of 3.2, 3.4 and 5.5 THz at the site, and 3.9 and 6.5 THz across the saddle)", "r²SCAN+rVV10": "4.0e-16, 1.5e-10, 3.5e-4, 1.2e0", "PBEsol": "2.1e-17, 1.5e-11, 6.6e-5, 3.2e-1", "RPBE": "3.3e-12, 2.1e-7, 6.0e-2, 6.5e1", "fastest_over_slowest": "1.5e5, 1.4e4, 9.1e2, 2.0e2"}, "exchange with a surface atom": {"prefactor": "2.4e12, 2.4e12, 2.4e12, 2.4e12 (assumed to be that for hopping in the easiest direction, so these rates may be tenfold off or more)", "r²SCAN+rVV10": "4.2e-19, 6.4e-13, 7.1e-6, 5.8e-2", "PBEsol": "1.5e-16, 7.2e-11, 2.1e-4, 7.9e-1", "RPBE": "1.6e-17, 1.2e-11, 5.7e-5, 2.9e-1", "fastest_over_slowest": "3.7e2, 1.1e2, 29, 14"}}, "routes_in_r²SCAN+rVV10": {"barrier for hopping, in the easiest direction": "On the corrected potential the route has 2 moves, of 3.1 and 3.1 Å, and advances by (3.2, 3.2) Å.", "barrier for hopping, in any other direction": "On the corrected potential the route has 2 moves, of 3.2 and 3.1 Å, and advances by (3.2, -3.2) Å.", "barrier for exchange with a surface atom": "On the corrected potential the W atom that is pushed out ends 4.4 Å from where the adatom was."}, "sites_and_saddles_in_r²SCAN+rVV10": {"lowest site": {"place": "0.2 Å from a fourfold hollow", "nearest_neighbours_A": "1 W at 2.50, 2 W at 2.57, 1 W at 2.69, 1 W at 2.81", "height_over_the_clean_slab's_outermost_atom_A": 1.29, "most_displaced_atom_of_the_slab": "W, by 0.16 Å", "adatom's_Bader_charge_e": -0.86, "adatom's_Hirshfeld_moment_muB": 0.02, "cell's_moment_muB": 0.11, "change_in_the_work_function_eV": -0.08, "atoms_around_the_adatom_A": "Ru 0.00 0.00 0.00; W -1.52 1.52 -1.28; W 1.47 1.67 -1.28; W -1.67 -1.47 -1.28; W 1.68 -1.68 -1.26; W 0.00 0.01 -2.81; W 3.12 0.05 -2.77; W -0.05 -3.12 -2.77; W -0.02 3.18 -2.74; W -3.18 0.02 -2.74"}, "saddle of the hop in the easiest direction": {"energy_over_the_lowest_site_eV": 1.472, "place": "a bridge", "nearest_neighbours_A": "1 W at 2.35, 1 W at 2.36", "height_over_the_clean_slab's_outermost_atom_A": 1.87, "most_displaced_atom_of_the_slab": "W, by 0.27 Å", "adatom's_Bader_charge_e": -0.54, "adatom's_Hirshfeld_moment_muB": 0.8, "cell's_moment_muB": 0.91, "change_in_the_work_function_eV": -0.16, "adatom's_rough_share_of_the_motion_along_the_path": 0.95, "atoms_around_the_adatom_A": "Ru 0.00 0.00 0.00; W -1.52 0.10 -1.79; W 1.52 -0.10 -1.79; W 1.41 -2.83 -1.83; W -1.41 2.83 -1.83; W -0.03 -1.58 -3.44; W 0.03 1.58 -3.44; W -1.38 -3.26 -1.87; W 1.38 3.26 -1.87"}, "saddle of the hop in another direction": {"energy_over_the_lowest_site_eV": 1.643, "place": "a bridge", "nearest_neighbours_A": "2 W at 2.34", "height_over_the_clean_slab's_outermost_atom_A": 1.89, "most_displaced_atom_of_the_slab": "W, by 0.11 Å", "adatom's_Bader_charge_e": -0.52, "adatom's_Hirshfeld_moment_muB": 0.87, "cell's_moment_muB": 0.88, "change_in_the_work_function_eV": -0.13, "adatom's_rough_share_of_the_motion_along_the_path": 0.95, "atoms_around_the_adatom_A": "Ru 0.00 0.00 0.00; W -0.11 -1.45 -1.83; W 0.11 1.45 -1.83; W -1.60 0.01 -3.37; W 1.61 -0.01 -3.37; W -2.92 -1.76 -1.87; W 2.92 1.77 -1.87; W -3.30 1.76 -1.89; W 3.31 -1.75 -1.89"}, "saddle of the exchange": {"energy_over_the_lowest_site_eV": 1.82, "nearest_neighbours_A": "2 W at 2.48, 1 W at 2.61, 1 W at 2.64, 1 W at 2.92", "height_over_the_clean_slab's_outermost_atom_A": 0.53, "most_displaced_atom_of_the_slab": "W, by 1.70 Å, with its neighbours 1 W at 2.45, 1 Ru at 2.48, 1 W at 2.58, 1 W at 2.68, 1 W at 2.92 Å", "adatom's_Bader_charge_e": -0.69, "adatom's_Hirshfeld_moment_muB": 0.02, "cell's_moment_muB": 0.16, "change_in_the_work_function_eV": 0.08, "adatom's_rough_share_of_the_motion_along_the_path": 0.56, "atoms_around_the_adatom_A": "Ru 0.00 0.00 0.00; W -1.58 -1.90 0.19; W 1.08 0.81 -2.08; W 2.47 -0.67 -0.52; W -0.68 2.50 -0.51; W -2.05 0.70 -1.96; W 0.98 -2.36 -1.91; W 2.81 2.18 -0.55; W -0.51 -0.83 -3.61; W -2.15 -2.43 -2.13; W -3.86 -0.66 -0.48; W -3.48 2.14 -0.53; W -0.46 -4.11 -0.51"}, "end of the exchange": {"nearest_neighbours_A": "1 W at 2.55, 1 W at 2.59, 1 W at 2.64, 1 W at 2.68, 1 W at 2.72, 1 W at 2.96, 1 W at 2.99, 1 W at 3.02", "height_over_the_clean_slab's_outermost_atom_A": -0.05, "most_displaced_atom_of_the_slab": "W, by 2.58 Å, with its neighbours 1 W at 2.53, 1 Ru at 2.55, 1 W at 2.57, 1 W at 2.61, 1 W at 2.91 Å", "place": "in the place of the atom that it pushed out", "adatom's_Bader_charge_e": -0.63, "adatom's_Hirshfeld_moment_muB": -0.02, "cell's_moment_muB": 12.37, "change_in_the_work_function_eV": -0.32, "atoms_around_the_adatom_A": "Ru 0.00 0.00 0.00; W -1.55 -1.43 1.43; W 1.59 -1.49 -1.41; W -1.59 -1.50 -1.49; W -1.55 1.66 -1.41; W 1.57 1.71 -1.41; W 2.95 0.20 0.03; W -0.10 -2.99 0.05; W 0.01 0.09 -3.02; W -3.14 0.04 0.05; W -0.13 3.41 0.03"}}, "clean_surface": {"work_function_eV": {"r²SCAN+rVV10": 4.43, "PBEsol": 4.42, "RPBE": 4.17}, "top_layer's_d_band_centre_from_the_Fermi_level_eV": {"r²SCAN+rVV10": {"W": 0.11}}, "largest_Hirshfeld_moment_of_an_atom_muB": {"r²SCAN+rVV10": 0.47, "PBEsol": 0.0, "RPBE": 0.0}}, "free_atom": {"moment_muB": {"r²SCAN+rVV10": 4.0, "PBEsol": 4.0, "RPBE": 4.0}}, "notes_on_the_results": {"doubts": ["For the clean slab, the program warned in r²SCAN+rVV10 that a lower electronic state was seen but not reached.", "The clean slab is magnetic in r²SCAN+rVV10 (up to 0.47 μB on an atom), but not in PBEsol and RPBE. That magnetism may be an error of the functional, which its values then carry."]}, "run_times": ["r²SCAN+rVV10 relaxation of a bulk metal in the DFT code (1 atoms): 9 s on 8 vCPUs (AMD EPYC).", "r²SCAN+rVV10 relaxation of a clean slab (96 atoms): 1,709 s on 16 vCPUs (AMD EPYC).", "search for sites and paths on the learned potential PET-MAD-S v1.6.0 (97 atoms): 276 s on 8 vCPUs (Intel Xeon).", "r²SCAN+rVV10 single points that steer the search in the DFT code, 7 runs (97 atoms): 148 to 2,657 s each on 16 vCPUs (AMD EPYC).", "search for sites and paths on the learned potential PET-MAD-S v1.6.0, corrected to the DFT points so far, 3 runs (97 atoms): 358 to 817 s each on 8 vCPUs (AMD EPYC).", "r²SCAN+rVV10 points that settle a minimum, and its search for lower states, in the DFT code, 2 runs (97 atoms): 1,472 to 3,235 s each on 16 vCPUs (AMD EPYC).", "r²SCAN+rVV10 points that settle a saddle, and its search for lower states, in the DFT code, 3 runs (97 atoms): 4,348 to 7,128 s each on 16 vCPUs (AMD EPYC).", "r²SCAN+rVV10 single point of a clean slab, with the search for lower states, in the DFT code (96 atoms): 4,902 s on 16 vCPUs (AMD EPYC).", "r²SCAN+rVV10 states of a free atom in the DFT code (1 atoms): 40 s on 8 vCPUs (AMD EPYC).", "r²SCAN+rVV10 single points for the adatom's vibrations in the DFT code, 3 runs (97 atoms): 2,370 to 2,617 s each on 16 vCPUs (AMD EPYC).", "PBEsol relaxation of a bulk metal in the DFT code (1 atoms): 8 s on 8 vCPUs (AMD EPYC).", "PBEsol relaxation of a clean slab, 2 runs (96 atoms): 51 to 537 s each on 16 vCPUs (AMD EPYC).", "PBEsol single point of a clean slab, with the search for lower states, in the DFT code (96 atoms): 509 s on 16 vCPUs (AMD EPYC).", "PBEsol states of a free atom in the DFT code (1 atoms): 14 s on 8 vCPUs (AMD EPYC).", "PBEsol points that settle a minimum, and its search for lower states, in the DFT code (97 atoms): 1,249 s on 16 vCPUs (AMD EPYC).", "PBEsol points that settle a saddle, and its search for lower states, in the DFT code, 3 runs (97 atoms): 896 to 1,229 s each on 16 vCPUs (AMD EPYC).", "RPBE relaxation of a bulk metal in the DFT code (1 atoms): 7 s on 8 vCPUs (AMD EPYC).", "RPBE relaxation of a clean slab, 2 runs (96 atoms): 40 to 506 s each on 16 vCPUs (AMD EPYC).", "RPBE single point of a clean slab, with the search for lower states, in the DFT code (96 atoms): 444 s on 16 vCPUs (AMD EPYC).", "RPBE states of a free atom in the DFT code (1 atoms): 16 s on 8 vCPUs (AMD EPYC).", "RPBE points that settle a minimum, and its search for lower states, in the DFT code (97 atoms): 929 s on 16 vCPUs (AMD EPYC).", "RPBE points that settle a saddle, and its search for lower states, in the DFT code, 3 runs (97 atoms): 1,142 to 2,643 s each on 16 vCPUs (AMD EPYC)."]}